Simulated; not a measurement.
{"formula": "V2AlSb3", "space_group": "P-4m2", "property": "magnetocrystalline anisotropy and orbital moments", "method": {"name": "r²SCAN with spin–orbit coupling, in the projected form, by second variation, summed by tetrahedra, without the spins' canting", "program": "dft", "known_error": "On 20 ferromagnetic metals in our tests, given their measured structures and orders, it had the measured easy direction for 16 and the anisotropy constant within a factor of two for 10, but another order can reverse its sign. r²SCAN has no unique form for spins that can tilt. On 60 random magnets with small cells, in the DFT code but with smearing, older PAW data and coarser k-meshes, the spin–orbit part in its multicollinear form, which we trust less, differed from the projected form's by a median of 21%, and had the other sign for 6."}, "notes": ["The anisotropy is for 0 K, and includes the dipolar energy. We haven't tested the orbital moments against measurements.", "An element's sites are numbered as they come in the structure."], "caution": "The crystal's structure or ground state is in some doubt; see the notes after the results.", "values": {"anisotropy_constant_MJ_per_m3": -0.12, "anisotropy_energy_meV_per_magnetic_atom": -0.042, "easy_plane_at_right_angles_to": "c", "direction_is_clear_of_the_k_point_error": true, "orbital_moments_μB": {"spins along c": {"V": 0.003}, "spins along a": {"V": -0.002}}}, "structure": {"cell": {"a": 3.76, "c": 7.957}, "sites": [["V", "2g", 0, 0.5, 0.2541], ["Al", "1a", 0, 0, 0], ["Sb", "1b", 0.5, 0.5, 0], ["Sb", "2g", 0, 0.5, 0.6163]], "relaxed_in": "r²SCAN", "starting_structure": "a calculated one from the Alexandria database"}, "ground_state": {"method": "r²SCAN", "program": "dft", "energy_above_hull_meV_per_atom": 169, "magnetic_order": "antiferromagnetic", "kind_of_order_is_decided_in_this_method": false}, "notes_on_the_results": {"notes": ["In the calculated order, spins are parallel out to 3.76 Å, and opposed in all of the V–V pairs at 4.73 Å and in all at 4.84 Å. The real crystal's pattern can be another.", "Spin–orbit coupling is added to the collinear state by second variation. In r²SCAN the spin moments within atomic spheres are V ±0.52, Sb2 ±0.04 μB.", "The spins lie in the plane at right angles to c. Along c they cost 0.042 meV per magnetic atom more, so K = −0.119 MJ/m³, to within about 0.050 from the k-points and how they are summed.", "In meV per magnetic atom, the energy along a less that along c is made of −0.0218 from spin–orbit coupling in second variation with smearing, −0.0189 from removing the smearing and −0.0012 from the dipolar fields between the atoms (without a sample's shape). Half the change in each element's spin–orbit energy is V +0.0014, Al −0.0002, Sb −0.0379. That splits what two elements cause together equally between them, and would add up to the first part if second order were exact. Here the shares add up to −0.0366, which is far from it, so they are at best a rough guide to which element causes the anisotropy.", "Orbital moments are means over a site's atoms, projected on orthogonalised (Löwdin) atomic orbitals, in second variation, and positive where parallel to the atom's spin.", "The dipolar part is summed over the spin density of the run without spin–orbit coupling. It leaves out each atom's field on itself, taking an atom to be all the points that lie nearest to it.", "In its projected form, r²SCAN sees the spin density only along the direction that is being tested, so a tilt of the spins away from that direction has no exchange field. Symmetry lets the spins cant when they lie along some of these directions. The projected form leaves out the energy of that canting, which can exceed the whole anisotropy, and reverse its sign.", "By the DFT code's own check, second variation's spin–orbit part may be off even in sign, through terms of higher order in the coupling or too coarse a k-mesh.", "The finest k-mesh has 3,456 points. The directions' energies are summed on it by tetrahedra, which have no smearing but converge more slowly with the k-mesh. The density, the spin and orbital moments and the elements' shares have a Gaussian smearing of 0.1 eV. The PAW data and the cutoff, of 429 eV, are the defaults of the DFT code.", "The remaining notes are on the crystal's structure and ground state.", "The magnetic order is undecided, since the lowest states are too close to rank with confidence. Only some starts reach its moments, and DFT often gives such a metal moments that the real one lacks, so this one's may not be real."]}, "run_times": {"this_property": ["r²SCAN single point (6 atoms, 432 k-points, spin-polarised): 24 s on 4 vCPUs (Intel Xeon).", "NumPy and SciPy, dipolar sum over the spin density: 2 s on 4 vCPUs (Intel Xeon).", "r²SCAN single point with force-theorem magnetic anisotropy, continued from the converged state (6 atoms, 432 k-points, 3,456-point k-mesh for the non-self-consistent bands, spin-polarised): 3.4 min on 4 vCPUs (Intel Xeon).", "Together these used 15 vCPU-minutes."]}}